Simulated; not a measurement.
{"formula": "BiTaO4", "space_group": "Cm", "property": "orbital make-up of the electronic states", "method": {"name": "r²SCAN, with Löwdin's projections of the states", "program": "our DFT code", "known_error": "In our tests on 61 crystals, our DFT code and VASP agreed within 0.05 eV on a centre and 1 point on a share nine times in ten, but another choice of orbitals often changes a share by 10 to 60% of itself, and typically moves a centre by 0.1 eV, or by 0.3 for an early metal's d and 0.7 for a metal's p."}, "notes": ["Our DFT code projects the states on free atoms' orbitals, made orthogonal by Löwdin's method, and our own script averages over energy, so counts and shares are approximate.", "A shell's centre is the mean energy of the middle 80% of its filled states, over all its element's atoms, and its marks are the means around their 10% and 90% points. Its count includes its share of the bonds, so a formally empty shell has one too.", "What a shell has below the lowest energy that is counted, as in the 2s bands of N, O and F, is left out, so its count can be short.", "Energies are from the valence-band top, and states are counted down to −12 eV, or −17 for Bi 6s. A shell may have gaps between its marks, so its centre is a mean and needn't be a level. Weight in a distant band can pull a mark far out, and the centre too.", "The shares of the highest filled and the lowest empty state are means over any states that are degenerate with them. Those within 0.3 eV can differ, since a flatter band nearby can outweigh that state.", "The rest of the states lies in shells that aren't named, such as most elements' outer s, or in no orbital, as between the atoms. Most metals' empty p shells aren't projected on, so their neighbours' counts and shares take in part of that weight.", "These states are calculated without spin–orbit coupling, which would split Bi 6p and Ta 5d.", "The remaining notes are on the crystal's structure and ground state.", "With spin–orbit coupling a gap in r²SCAN is usually too narrow, so it needn't be nearer the real one than the gap without."], "caution": "The crystal's structure or ground state is in some doubt; see the notes after the results.", "structure": {"cell": {"a": 11.804, "b": 3.92, "c": 3.974, "beta": 94.68}, "sites": [["Bi", "2a", 0, 0, 0], ["Ta", "2a", 0.2856, 0, 0.6418], ["O", "2a", 0.1245, 0, 0.6462], ["O", "2a", 0.2853, 0, 0.1779], ["O", "2a", 0.4601, 0, 0.7612], ["O", "2a", 0.8194, 0, 0.6981]], "relaxed_in": "r²SCAN", "starting_structure": "a calculated one from the Alexandria database"}, "values": {"filled_shells": {"Bi 6s": {"electrons_per_atom": 1.7, "centre_eV": -8.11, "lower_mark_eV": -9.8, "upper_mark_eV": -1.3}, "Bi 6p": {"electrons_per_atom": 1.3, "centre_eV": -3.48, "lower_mark_eV": -5.1, "upper_mark_eV": -1.2}, "Ta 5d": {"electrons_per_atom": 2.3, "centre_eV": -3.85, "lower_mark_eV": -5.4, "upper_mark_eV": -1.8}, "O 2p": {"electrons_per_atom": 4.9, "centre_eV": -2.57, "lower_mark_eV": -5.0, "upper_mark_eV": -0.8}}, "shares_within_0.3_eV_of_the_valence_band_top_percent": {"O 2p": 87, "Bi 6s": 8, "Bi 6p": 3, "the rest": 2}, "shares_within_0.3_eV_of_the_conduction_band_bottom_percent": {"Ta 5d": 62, "Bi 6p": 22, "O 2p": 9, "the rest": 7}, "shares_of_the_highest_filled_state_percent": {"O 2p": 85, "Bi 6s": 11, "Bi 6p": 2, "the rest": 2}, "shares_of_the_lowest_empty_state_percent": {"Ta 5d": 91, "O 2p": 7, "Bi 6p": 1, "the rest": 1}}, "ground_state": {"method": "r²SCAN", "program": "our DFT code", "energy_above_hull_meV_per_atom": 87, "magnetic_order": "none"}, "notes_on_the_results": {"notes": ["The remaining notes are on the crystal's structure and ground state.", "The crystal lies 87 meV per atom above another structure of this formula, a measured one (COD 1532721) in space group Pnna.", "Without spin–orbit coupling, a wide gap in r²SCAN of an oxide of Bi is typically within about 10% of the measured edge of absorption."]}, "run_times": {"this_property": ["Our DFT code, r²SCAN single point with density of states (6 atoms, 7×7×7 k-mesh, 3,150-point k-mesh for the density of states): 24 s on 16 vCPUs (AMD EPYC)."]}}